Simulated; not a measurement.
{"series": "Displacing an atom X, bonded to 3 A, in crystals AX2 of the 2H structure, with the kick's direction fixed (random direction 2, along [−0.18 −0.82 1 0.12], 50° from pointing at a bonded neighbour)", "what_changes": "the crystal", "about": "These values are gathered from the members' own records, and the series may have further members that aren't given here. A pair of members is compared in the methods that have both. The methods disagree on it if two put it in opposite orders, each by more than any stated margin, and it's otherwise too close to tell if one is within that margin. Signs are counted likewise. A percentage is null where the mean size is within the margin. Agreement between methods doesn't show that they're right.", "quantities": [{"quantity": "the threshold displacement energy for any lasting damage, in eV", "methods_and_checks": ["Molecular dynamics in r²SCAN, in VASP, from rest, in cells of about 140 to 200 atoms. The damage may be among any of the crystal's elements, and not only the struck one. In crystals of this sort these thresholds haven't been checked against measurements. In oxides, the same method's least thresholds for O came out 60% and 72% under two measured ones."], "members": [{"member": "S in MoS2", "note": "This is the bulk crystal, in which the next layer stops an atom that would leave a monolayer.", "r²SCAN": 23.7}, {"member": "S in WS2", "note": "In this direction the damage was watched three times as long as in others, since that of one kick had healed, or seemed to change, after the usual time. This is the bulk crystal, in which the next layer stops an atom that would leave a monolayer. At 11.9 eV an atom ends 0.83 bonds from its own site, close to where that site would count as empty or not, so the threshold for a vacancy may rest on our choice of that limit.", "r²SCAN": 11.4}, {"member": "Se in WSe2", "note": "This is the bulk crystal, in which the next layer stops an atom that would leave a monolayer.", "r²SCAN": 49.1}]}, {"quantity": "the threshold displacement energy for a vacancy and an interstitial, in eV", "methods_and_checks": ["Molecular dynamics in r²SCAN, in VASP, from rest, in cells of about 140 to 200 atoms. The damage may be among any of the crystal's elements, and not only the struck one. In crystals of this sort these thresholds haven't been checked against measurements. In oxides, the same method's least thresholds for O came out 60% and 72% under two measured ones."], "members": [{"member": "S in MoS2", "note": "This is the bulk crystal, in which the next layer stops an atom that would leave a monolayer.", "r²SCAN": 23.7}, {"member": "S in WS2", "note": "In this direction the damage was watched three times as long as in others, since that of one kick had healed, or seemed to change, after the usual time. This is the bulk crystal, in which the next layer stops an atom that would leave a monolayer. At 11.9 eV an atom ends 0.83 bonds from its own site, close to where that site would count as empty or not, so the threshold for a vacancy may rest on our choice of that limit.", "r²SCAN": 11.4}, {"member": "Se in WSe2", "note": "This is the bulk crystal, in which the next layer stops an atom that would leave a monolayer.", "r²SCAN": 49.1}]}, {"quantity": "the energy stored in the relaxed damage that the weakest damaging kick leaves, in eV", "methods_and_checks": ["Single points in VASP, without spin, on the damage that r²SCAN's molecular dynamics left, relaxed in r²SCAN. The members' damage may be of different kinds. These energies haven't been checked against measurements."], "members": [{"member": "S in MoS2", "note": "This is the bulk crystal, in which the next layer stops an atom that would leave a monolayer.", "r²SCAN": 6.01, "PBEsol": 5.55, "RPBE": 5.85, "HSE06": 6.06}, {"member": "S in WS2", "note": "In this direction the damage was watched three times as long as in others, since that of one kick had healed, or seemed to change, after the usual time. This is the bulk crystal, in which the next layer stops an atom that would leave a monolayer. At 11.9 eV an atom ends 0.83 bonds from its own site, close to where that site would count as empty or not, so the threshold for a vacancy may rest on our choice of that limit.", "r²SCAN": 6.18, "PBEsol": 5.75, "RPBE": 5.9, "HSE06": 6.26}, {"member": "Se in WSe2", "note": "This is the bulk crystal, in which the next layer stops an atom that would leave a monolayer.", "r²SCAN": 6.88, "PBEsol": 6.29, "RPBE": 6.7, "HSE06": 6.91}], "agreement": {"margin": 0.2, "all methods": {"on_each_member's_sign": {"agree": 3, "disagree": 0}, "on_each_pair's_order": {"agree": 2, "disagree": 0, "too_close_to_tell": 1}}, "PBEsol against r²SCAN": {"on_each_member's_sign": {"agree": 3, "disagree": 0}, "on_each_pair's_order": {"agree": 2, "disagree": 0, "too_close_to_tell": 1}, "mean_difference": -0.493, "mean_absolute_difference_as_percent_of_the_mean_size": 7.8, "mean_absolute_difference_in_changes_between_members_as_percent_of_their_mean_size": 18.4}, "RPBE against r²SCAN": {"on_each_member's_sign": {"agree": 3, "disagree": 0}, "on_each_pair's_order": {"agree": 2, "disagree": 0, "too_close_to_tell": 1}, "mean_difference": -0.207, "mean_absolute_difference_as_percent_of_the_mean_size": 3.3, "mean_absolute_difference_in_changes_between_members_as_percent_of_their_mean_size": 13.8}, "HSE06 against r²SCAN": {"on_each_member's_sign": {"agree": 3, "disagree": 0}, "on_each_pair's_order": {"agree": 2, "disagree": 0, "too_close_to_tell": 1}, "mean_difference": 0.0533, "mean_absolute_difference_as_percent_of_the_mean_size": 0.8, "mean_absolute_difference_in_changes_between_members_as_percent_of_their_mean_size": 5.7}}}]}